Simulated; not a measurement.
{"formula": "CuAu2Al2", "space_group": "Pmmn", "property": "electric field gradients and quadrupole couplings", "method": {"name": "r²SCAN", "program": "dft", "known_error": "In our tests on 74 crystals, 83 quadrupole couplings of various elements lay typically 10% from the measured ones, and within 25% four times in five, though small ones can be far off."}, "notes": ["Spin–orbit coupling is left out, which can move the gradients at and beside Au. In our tests it moved some heavy elements' by next to nothing, and Bi's in Bi₂Se₃ by over half."], "caution": "Some of these results are doubtful; see the notes after them.", "values": {"sites": null}, "structure": {"origin_choice": 2, "cell": {"a": 4.279, "b": 4.301, "c": 9.089}, "sites": [["Cu", "2a", 0.25, 0.25, 0.1811], ["Au", "2b", 0.25, 0.75, 0.3449], ["Au", "2b", 0.25, 0.75, 0.9949], ["Al", "2a", 0.25, 0.25, 0.493], ["Al", "2a", 0.25, 0.25, 0.8227]], "relaxed_in": "r²SCAN", "starting_structure": "a calculated one from the Alexandria database"}, "ground_state": {"method": "r²SCAN", "program": "dft", "energy_above_hull_meV_per_atom": 48, "magnetic_order": "none"}, "notes_on_the_results": {"notes": ["The gradients are for atoms at rest. Vzz is the tensor's principal value of largest size, in 10²¹ V/m², and η its asymmetry. C_Q is the size of eQVzz/h, for ¹⁹⁷Au, which has spin 3/2 and Q = +547 mb (Stone, IAEA, INDC(NDS)-0833, 2021). A site's number counts its element's sites in the structure's order. None is given as a value, since a gradient at Au didn't settle.", "At Au1, Vzz = +5.92 along c and η = 0.41, so ¹⁹⁷Au has C_Q = 78.3 MHz and its NQR line at 40.2 MHz. A coarser mesh of k-points changes it by 16%.", "The gradient at Au2 didn't settle, since its Vzz of about +1.80 changes by 0.48 on a coarser mesh of k-points.", "By Löwdin's projections, Au1's d orbitals hold 9.55 electrons, and dxy + dx²−y² − (dxz + dyz)/2 − dz² is −0.01, with z along the axis of Vzz. These counts move charge from anions to cations, so they compare only between sites with like neighbours, and to about 0.03 electron. A positive imbalance makes Vzz more positive, but uneven p orbitals, which aren't counted, often outweigh it.", "Vzz at other sites: Cu +0.96, Al1 +0.59, Al2 +1.39 (with η = 0.93, so of unsure sign).", "At another element's site that isn't called unsure, a coarser mesh of k-points may change the gradient by up to a quarter, or by 0.04 × 10²¹ V/m² where it is small."]}, "run_times": {"this_property": ["r²SCAN single point with electric field gradients, 2 runs (10 atoms, 800 eV cutoff): 31 s (1,100 k-points) and 61 s (2,352 k-points) on 16 vCPUs (AMD EPYC).", "r²SCAN single point (10 atoms, 512 k-points): 33 s on 4 vCPUs (AMD EPYC).", "Together these used 27 vCPU-minutes."]}}